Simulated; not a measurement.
{"material": "amorphous Ta₅₂Ge₂₆Ti₂₂ oxide", "nominal_atomic_percent": {"Ge": 7.98, "O": 69.33, "Ta": 15.95, "Ti": 6.75}, "how_its_cells_were_made": "The learned potential PET-MAD-S 1.6 cooled 6 melts of about 100 atoms (starting temperature 3600 to 4300 K) at 79 to 94 K/ps, with its pressure corrected to DFT's, to 45% of their starting temperature, and then to 300 K in a few ps. VASP, in r²SCAN+rVV10 without spin, then relaxed each glass's atoms and volume at 0 K. Springs kept the hot anions from pairing. So fast a quench leaves more disorder than a real glass has, and the composition may really crystallise or unmix.", "cell": "Number 1 of 6. One cell's values scatter about the glass's.", "atoms_in_the_cell": {"Ge": 8, "O": 70, "Ta": 16, "Ti": 7}, "structure": {"method": "A learned potential's quench, last relaxed in r²SCAN+rVV10 by our DFT code.", "cubic_cell_side_angstrom": 11.22, "positions_angstrom": {"Ge": [[1.99, 4.93, 2.79], [7.21, 7.94, 8.85], [2.59, 6.86, 10.35], [9.36, 1.46, 7.19], [9.4, 10.06, 8.92], [8.78, 0.83, 2.92], [7.35, 5.45, 6.9], [10.77, 8.76, 6.46]], "O": [[8.28, 0.67, 1.23], [9.63, 5.14, 0.76], [0.49, 7.28, 6.43], [1.75, 4.52, 4.47], [1.3, 0.22, 3.94], [0.83, 9.92, 6.02], [9.38, 8.86, 5.4], [3.44, 5.36, 10.56], [0.99, 0.71, 8.09], [7.86, 3.7, 10.32], [8.37, 3.2, 1.52], [3.1, 5.65, 6.52], [3.41, 4.09, 2.15], [5.47, 7.57, 2.21], [1.05, 7.09, 0.01], [10.31, 1.69, 2.75], [9.88, 2.59, 8.45], [5.03, 2.64, 3.98], [3.0, 1.1, 1.83], [2.11, 1.83, 10.45], [5.39, 8.01, 4.98], [8.04, 2.22, 6.41], [3.55, 8.21, 10.74], [9.26, 8.22, 1.56], [1.85, 6.69, 8.78], [7.57, 1.46, 3.95], [2.63, 6.6, 2.73], [1.04, 4.25, 10.34], [0.52, 5.14, 1.77], [5.95, 4.37, 1.25], [4.77, 10.82, 8.07], [10.38, 2.54, 0.16], [3.19, 10.81, 5.56], [9.84, 6.81, 3.88], [2.24, 10.26, 9.79], [10.51, 8.94, 8.15], [7.37, 8.57, 7.23], [6.84, 9.53, 0.84], [5.71, 1.3, 1.22], [6.38, 10.37, 5.47], [0.7, 0.1, 0.78], [7.02, 4.18, 4.0], [9.43, 10.5, 3.33], [2.94, 3.58, 8.09], [8.77, 11.11, 7.67], [10.62, 1.25, 5.99], [7.56, 6.52, 5.47], [4.69, 5.64, 4.02], [10.34, 11.05, 9.99], [7.57, 0.85, 10.14], [4.76, 10.96, 10.72], [1.04, 2.95, 2.3], [5.3, 1.69, 6.25], [7.1, 6.21, 8.47], [2.78, 8.02, 5.16], [9.01, 4.85, 6.84], [8.37, 8.91, 9.75], [7.69, 8.47, 3.5], [5.73, 8.56, 9.45], [2.12, 2.17, 5.95], [0.53, 4.34, 7.04], [10.18, 5.67, 9.34], [9.73, 4.21, 3.62], [3.4, 9.29, 3.06], [0.52, 8.86, 3.46], [4.43, 2.78, 10.57], [6.27, 4.18, 6.51], [7.78, 5.99, 2.35], [3.42, 8.56, 7.86], [7.29, 6.71, 11.21]], "Ta": [[7.6, 4.86, 0.53], [4.89, 11.16, 6.29], [10.38, 3.57, 1.98], [4.1, 9.51, 9.42], [1.0, 0.34, 10.01], [1.18, 1.08, 2.27], [2.89, 3.62, 9.88], [7.12, 8.57, 5.36], [4.14, 7.46, 3.52], [9.85, 8.64, 3.3], [2.07, 9.63, 4.31], [11.18, 5.61, 10.94], [6.66, 2.7, 5.2], [5.13, 4.18, 2.97], [7.3, 7.89, 1.54], [2.32, 7.22, 6.99]], "Ti": [[6.67, 0.06, 0.24], [4.14, 1.29, 0.38], [10.26, 4.36, 8.02], [1.11, 0.72, 6.28], [2.09, 3.99, 6.21], [8.53, 5.56, 3.95], [8.65, 2.15, 11.11]]}}, "density": {"method": "The volume that VASP's r²SCAN+rVV10 gave after the learned potential's quench.", "known_error": "It was 4% from the measured density (root mean square) in 45 oxide glasses and dense films.", "g_per_cm3": 5.8}, "thermal_conductivity": {"method": "Calculated by the harmonic theory of Allen and Feldman, in r²SCAN+rVV10 without spin, by our plane-wave PAW DFT code. That relaxed the cell's atoms again at its volume, to 0.003 eV/Å, and found its force constants by perturbation theory, at 500 eV and Γ. They were interpolated to 4×4×4 wavevectors, with the long-ranged forces of the Born charges. A mode's diffusivity sums its couplings to the others by the heat flux, and we gave that sum's delta function a Gaussian's standard deviation of 1.1 meV, which is four spacings of the lower half of the modes. The modes have Bose–Einstein statistics, and the structure is frozen at every temperature. Anharmonicity, the long free paths of sound waves, any electrons' heat and a film's interfaces are left out.", "known_error": "It usually reads low, and it failed its check on films. For about 55 bulk oxide glasses at room temperature, it gave a median 0.8 of the measured value, and 0.65 to 1.1 for eight in ten. About a quarter of those were measured as diffusivities, which we multiplied by our own heat capacities. For 19 oxide and nitride films the median was 0.8 too, but that range was 0.5 to 1.6, and it predicted the changes between one laboratory's films no better than assuming none. In–Zn and In–Ga–Zn oxides read 0.45 to 0.75, and no oxide of Hf or Zr could be checked. Other temperatures are nearly unchecked, and the cold values can be much lower still, as Si₃N₄'s was at 100 K.", "at_300_k_w_per_m_k": 0.599, "along_x_y_and_z_at_300_k_w_per_m_k": [0.645, 0.655, 0.498], "by_temperature_w_per_m_k": {"100 K": 0.319, "150 K": 0.426, "200 K": 0.502, "250 K": 0.558, "300 K": 0.599, "400 K": 0.655, "500 K": 0.689, "600 K": 0.709}}, "dielectric_response": {"method": "Perturbation theory in r²SCAN+rVV10 by our DFT code, on a shifted 2×2×2 mesh, with the ions' part from the harmonic modes at Γ. One soft mode can dominate that part in a cell.", "known_error": "These weren't themselves checked against measurements. In 356 oxide cells both constants were a median 2% above those of a method in VASP, whose static constant erred by about 25% against measured oxides. That one was 1.6 to 1.8 times too high for five of nine films with much La or Zr, and only 0.4 to 0.6 of the four highest measured constants, those of Nb₂O₅, SrTa₂O₆, LaLuO₃ and a bismuth borate.", "electronic_dielectric_constant": 3.88, "static_dielectric_constant": 13.6, "mean_born_charges_e": {"Ge": 3.86, "O": -2.26, "Ta": 5.92, "Ti": 4.66}}, "run_times": ["r²SCAN+rVV10 relaxation, perturbation theory with a field and Allen–Feldman sums in our DFT code (101 atoms): 691 s on 16 vCPUs (AMD EPYC)."]}